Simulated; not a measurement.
{"formula": "CaMg3Si4O12", "space_group": "C2", "property": "dielectric response", "method": {"name": "r²SCAN perturbation theory, at 0 K", "program": "dft", "known_error": "In our tests against measurements, in r²SCAN, electronic permittivities of main-group and closed-shell compounds were typically 4% too high (65 crystals), and static ones under 20 were 4% off (85, mostly measured at room temperature)."}, "notes": ["The indices and the reflectance, at normal incidence, hold well below the gap and above the vibrations, and the polarisability is by Clausius and Mossotti's relation. A single permittivity is a mean over directions, and the single index and the reflectance follow from the mean electronic permittivity. The principal indices are listed lowest first, and the birefringence is their spread.", "Tensors have x along a and y in the plane of a and b, and a Born tensor is that of the atom at its site's listed position, with a row for each direction of the field. An element's sites are numbered in the structure's order.", "The listed frequencies are harmonic, at Γ and transverse, with each degenerate set given once. Stability away from Γ wasn't calculated.", "The static permittivity is for a cell that keeps its shape, so it leaves out any part from a piezoelectric strain.", "The remaining notes are on the crystal's structure and ground state.", "The gap in r²SCAN is typically 20 to 30% too narrow, by our tests."], "values": {"static_permittivity": 7.34, "electronic_permittivity": 2.78, "ionic_permittivity": 4.56, "refractive_index": 1.67, "principal_refractive_indices": [1.658, 1.664, 1.683], "birefringence": 0.025, "reflectance_below_the_gap": 0.063, "electronic_polarisability_Å3_per_formula_unit": 19.3, "static_permittivity_tensor": [[7.78, 0, -0.5], [0, 7.48, 0], [-0.5, 0, 6.76]], "electronic_permittivity_tensor": [[2.76, 0, 0.03], [0, 2.77, 0], [0.03, 0, 2.82]], "born_charges_e": [{"site": "Ca", "mean": 2.39, "tensor": [[2.34, 0, 0.17], [0, 2.32, 0], [0.15, 0, 2.5]]}, {"site": "Mg1", "mean": 2.15, "tensor": [[2.19, 0, 0.05], [0, 2.2, 0], [0.06, 0, 2.04]]}, {"site": "Mg2", "mean": 2.16, "tensor": [[2.18, 0, 0.1], [0, 2.09, 0], [0.11, 0, 2.19]]}, {"site": "Mg3", "mean": 2.13, "tensor": [[2.18, 0, 0.07], [0, 2.16, 0], [0.03, 0, 2.06]]}, {"site": "Si1", "mean": 3.18, "tensor": [[3.05, -0.11, -0.04], [0.17, 3.1, -0.1], [-0.04, 0, 3.38]]}, {"site": "Si2", "mean": 3.16, "tensor": [[3.0, 0.22, -0.09], [-0.02, 3.01, 0.08], [-0.07, 0.09, 3.46]]}, {"site": "O1", "mean": -1.77, "tensor": [[-2.17, 0.04, -0.2], [-0.05, -1.52, -0.01], [-0.23, 0.03, -1.63]]}, {"site": "O2", "mean": -1.79, "tensor": [[-2.14, 0.01, -0.2], [0.15, -1.62, 0.03], [-0.19, 0, -1.61]]}, {"site": "O3", "mean": -1.73, "tensor": [[-1.59, 0.35, -0.13], [0.34, -1.96, 0.24], [-0.13, 0.14, -1.64]]}, {"site": "O4", "mean": -1.77, "tensor": [[-1.57, -0.32, -0.15], [-0.31, -1.94, -0.11], [-0.14, -0.05, -1.79]]}, {"site": "O5", "mean": -1.85, "tensor": [[-1.51, -0.26, 0.26], [-0.24, -1.74, 0.58], [0.26, 0.61, -2.31]]}, {"site": "O6", "mean": -1.83, "tensor": [[-1.52, 0.11, 0.35], [0.1, -1.71, -0.59], [0.38, -0.68, -2.26]]}], "infrared_active_frequencies_cm-1": [119, 125, 134, 178, 183, 188, 202, 212, 237, 246, 251, 268, 279, 291, 308, 309, 317, 325, 327, 337, 341, 348, 354, 378, 382, 382, 388, 403, 433, 438, 450, 467, 472, 477, 498, 514, 516, 525, 529, 546, 568, 637, 666, 710, 740, 891, 891, 902, 904, 945, 998, 1009, 1011, 1018, 1024, 1048, 1056], "permittivity_that_each_adds": [0.08, 0.28, 0.11, 0.02, 0.07, 0.09, 0.35, 0.06, 0.0, 0.0, 0.15, 0.11, 0.03, 0.17, 0.3, 0.02, 0.02, 0.25, 0.02, 0.01, 0.03, 0.09, 0.03, 0.01, 0.22, 0.0, 0.01, 0.01, 0.08, 0.02, 0.05, 0.35, 0.65, 0.07, 0.02, 0.0, 0.01, 0.02, 0.04, 0.01, 0.01, 0.04, 0.0, 0.01, 0.0, 0.07, 0.0, 0.19, 0.01, 0.16, 0.04, 0.01, 0.01, 0.0, 0.04, 0.04, 0.06], "other_optical_frequencies_cm-1": [], "highest_polar_longitudinal_frequency_cm-1": 1125}, "structure": {"cell": {"a": 9.721, "b": 8.889, "c": 5.247, "beta": 107.2}, "sites": [["Ca", "2a", 0, 0.0005, 0], ["Mg", "2a", 0, 0.6086, 0], ["Mg", "2b", 0, 0.447, 0.5], ["Mg", "2b", 0, 0.7966, 0.5], ["Si", "4c", 0.2068, 0.2908, 1.0033], ["Si", "4c", 0.2103, 0.1064, 0.5109], ["O", "4c", 0.1157, 0.6105, 0.3944], ["O", "4c", 0.1199, 0.7896, 0.8969], ["O", "4c", 0.1231, 0.4432, 0.8887], ["O", "4c", 0.1388, 0.9467, 0.4226], ["O", "4c", 0.1476, 0.2179, 0.2443], ["O", "4c", 0.1495, 0.1699, 0.7521]], "relaxed_in": "r²SCAN", "starting_structure": "a calculated one from the Materials Project"}, "ground_state": {"method": "r²SCAN", "program": "dft", "energy_above_hull_meV_per_atom": 16, "magnetic_order": "none"}, "notes_on_the_results": {"notes": ["Of the 4.56 that the ions add to the mean permittivity, 0.65 comes from the vibration at 472 cm⁻¹ (kinetic energy 66% O, 22% Si and 12% Mg). The lowest vibration that adds 0.1 or more is at 125 cm⁻¹ (42% Ca, 33% O and 19% Si), and adds 0.28. The polar vibrations' mean frequency, weighted by what each adds and taken over inverse squares, is 270 cm⁻¹. That leaves out those under 125 cm⁻¹, which together add only 0.08.", "The lowest optical vibration's kinetic energy is 76% O and 23% Si, and the highest one's 59% O and 41% Si."]}, "run_times": {"this_property": ["r²SCAN DFPT Γ-point phonons, permittivity and Born charges with their ground state (20 atoms, 45 k-points, further k-points of its own for the field's response): 1.9 min on 4 vCPUs (AMD EPYC 9R45)."]}}